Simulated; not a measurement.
{"formula": "La3Nb2N6", "space_group": "I4/mmm", "property": "Bader charges", "method": {"name": "r²SCAN, with Bader's analysis of the density", "program": "our DFT code", "known_error": "In our tests on over 100 crystals, our DFT code's and VASP's mean charges of an element differed by 0.01 e in the median, and by about 0.3 e at most, in perchlorates, where our DFT code's match a calculation with all the electrons."}, "notes": ["A Bader charge is not an oxidation state: in a salt it's usually smaller, and in an alloy it also counts how the atoms share the space.", "Our own script averages the atoms' charges, and gives any maximum of the density on a bond between two like atoms of a non-metal or metalloid to those atoms.", "Electrons between the atoms, as in an electride, count as an atom's unless the density has a maximum there."], "values": {"mean_charges_e": {"La": 1.88, "Nb": 2.19, "N": -1.67}, "mean_basin_volumes_Å3": {"La": 19.2, "Nb": 11.4, "N": 14.5}}, "structure": {"cell": {"a": 4.077, "c": 20.147}, "sites": [["La", "2a", 0, 0, 0], ["La", "4e", 0, 0, 0.1798], ["Nb", "4e", 0, 0, 0.3982], ["N", "4e", 0, 0, 0.3019], ["N", "8g", 0, 0.5, 0.0853]], "relaxed_in": "r²SCAN", "starting_structure": "a measured one from the Crystallography Open Database"}, "ground_state": {"method": "r²SCAN", "program": "our DFT code", "energy_above_hull_meV_per_atom": 0, "magnetic_order": "none"}, "run_times": {"this_property": ["Our DFT code, r²SCAN single point with Bader charges (11 atoms, 576 k-points): 22 s on 4 vCPUs (Intel Xeon)."]}}